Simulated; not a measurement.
{"formula": "C12H14N2O7S", "space_group": "P-1", "property": "electric field gradients and quadrupole couplings", "method": {"name": "r²SCAN+rVV10", "program": "dft", "known_error": "In our tests on 74 crystals, 83 quadrupole couplings of various elements lay typically 10% from the measured ones, and within 25% four times in five, though small ones can be far off."}, "notes": ["The gradients are for atoms at rest. Vzz is the tensor's principal value of largest size. A coupling is the size of eQVzz/h, for the isotope's tabulated quadrupole moment Q (Stone, IAEA, INDC(NDS)-0833, 2021). A site's number counts its element's sites in the structure's order.", "Our tests had no ²H, and no ¹⁴N in a molecule. Where water or a CH₃, NH₃ or NH₄ group turns, a measured coupling is an average, and can be far smaller.", "The remaining notes are on the crystal's structure and ground state.", "In a crystal of molecules, the gap in r²SCAN+rVV10 was typically 35 to 45% narrower than by G₀W₀ in our tests."], "caution": "Some of these results are doubtful; see the notes after them.", "structure": {"cell": {"a": 6.946, "b": 8.349, "c": 12.105, "alpha": 78.61, "beta": 75.68, "gamma": 79.82}, "sites": [["C", "2i", 0.1522, -0.0014, 0.1011], ["C", "2i", 0.2233, 0.2506, 0.9814], ["C", "2i", 0.2196, 0.0331, 0.5849], ["C", "2i", 0.2293, 0.8371, 0.4529], ["C", "2i", 0.2386, 0.19, 0.6021], ["C", "2i", 0.2527, 0.9075, 0.0133], ["C", "2i", 0.2512, 0.0004, 0.4715], ["C", "2i", 0.2914, 0.3115, 0.5092], ["C", "2i", 0.3023, 0.1247, 0.3782], ["C", "2i", 0.3249, 0.1672, 0.8914], ["C", "2i", 0.3245, 0.2775, 0.3967], ["C", "2i", 0.3376, 0.9976, 0.9063], ["H", "2i", 0.0213, 0.4608, 0.2368], ["H", "2i", 0.0593, 0.2323, 0.1451], ["H", "2i", 0.0796, 0.9439, 0.1864], ["H", "2i", 0.195, 0.5646, 0.7639], ["H", "2i", 0.1632, 0.8166, 0.6463], ["H", "2i", 0.2012, 0.3829, 0.9764], ["H", "2i", 0.2109, 0.2149, 0.6896], ["H", "2i", 0.23, 0.6781, 0.1106], ["H", "2i", 0.2342, 0.7122, 0.3341], ["H", "2i", 0.3057, 0.4326, 0.5237], ["H", "2i", 0.3236, 0.1, 0.2914], ["H", "2i", 0.359, 0.6814, 0.9686], ["H", "2i", 0.3945, 0.2368, 0.8105], ["H", "2i", 0.4124, 0.9305, 0.836], ["O", "2i", 0.054, 0.5909, 0.8011], ["O", "2i", 0.169, 0.9179, 0.6769], ["O", "2i", 0.1869, 0.7235, 0.5328], ["O", "2i", 0.2065, 0.5574, 0.2797], ["O", "2i", 0.2578, 0.8233, 0.3431], ["O", "2i", 0.4358, 0.3562, 0.174], ["O", "2i", 0.4474, 0.4963, 0.7034], ["N", "2i", 0.1409, 0.1631, 0.0817], ["N", "2i", 0.2622, 0.7413, 0.0293], ["S", "2i", 0.3888, 0.4322, 0.2775]], "relaxed_in": "r²SCAN+rVV10", "starting_structure": "a measured one from the Crystallography Open Database"}, "values": {"sites": {"C1": {"Vzz_1e21_V_per_m2": -2.4, "asymmetry": 0.28}, "C2": {"Vzz_1e21_V_per_m2": -2.79, "asymmetry": 0.41}, "C3": {"Vzz_1e21_V_per_m2": -3.59, "asymmetry": 0.36}, "C4": {"Vzz_1e21_V_per_m2": 3.4, "asymmetry": 0.87}, "C5": {"Vzz_1e21_V_per_m2": 1.98, "asymmetry": 0.33}, "C6": {"Vzz_1e21_V_per_m2": 2.7, "asymmetry": 0.82}, "C7": {"Vzz_1e21_V_per_m2": 0.99, "asymmetry": 0.93}, "C8": {"Vzz_1e21_V_per_m2": 3.74, "asymmetry": 0.24}, "C9": {"Vzz_1e21_V_per_m2": 3.37, "asymmetry": 0.12}, "C10": {"Vzz_1e21_V_per_m2": 3.32, "asymmetry": 0.17}, "C11": {"Vzz_1e21_V_per_m2": -1.78, "asymmetry": 0.09}, "C12": {"Vzz_1e21_V_per_m2": 2.97, "asymmetry": 0.25}, "H1": {"Vzz_1e21_V_per_m2": 3.75, "asymmetry": 0.12, "isotope": "2H", "quadrupole_coupling_size_MHz": 0.259, "highest_NQR_line_MHz": 0.202}, "H2": {"Vzz_1e21_V_per_m2": 2.33, "asymmetry": 0.12, "isotope": "2H", "quadrupole_coupling_size_MHz": 0.161, "highest_NQR_line_MHz": 0.126}, "H3": {"Vzz_1e21_V_per_m2": 2.84, "asymmetry": 0.1, "isotope": "2H", "quadrupole_coupling_size_MHz": 0.196, "highest_NQR_line_MHz": 0.152}, "H4": {"Vzz_1e21_V_per_m2": 3.53, "asymmetry": 0.13, "isotope": "2H", "quadrupole_coupling_size_MHz": 0.244, "highest_NQR_line_MHz": 0.191}, "H5": {"Vzz_1e21_V_per_m2": 2.73, "asymmetry": 0.17, "isotope": "2H", "quadrupole_coupling_size_MHz": 0.189, "highest_NQR_line_MHz": 0.15}, "H6": {"Vzz_1e21_V_per_m2": 2.86, "asymmetry": 0.1, "isotope": "2H", "quadrupole_coupling_size_MHz": 0.198, "highest_NQR_line_MHz": 0.153}, "H7": {"Vzz_1e21_V_per_m2": 2.92, "asymmetry": 0.07, "isotope": "2H", "quadrupole_coupling_size_MHz": 0.202, "highest_NQR_line_MHz": 0.155}, "H8": {"Vzz_1e21_V_per_m2": 3.47, "asymmetry": 0.19, "isotope": "2H", "quadrupole_coupling_size_MHz": 0.24, "highest_NQR_line_MHz": 0.191}, "H9": {"Vzz_1e21_V_per_m2": 2.68, "asymmetry": 0.1, "isotope": "2H", "quadrupole_coupling_size_MHz": 0.185, "highest_NQR_line_MHz": 0.144}, "H10": {"Vzz_1e21_V_per_m2": 2.73, "asymmetry": 0.07, "isotope": "2H", "quadrupole_coupling_size_MHz": 0.188, "highest_NQR_line_MHz": 0.144}, "H11": {"Vzz_1e21_V_per_m2": 2.91, "asymmetry": 0.03, "isotope": "2H", "quadrupole_coupling_size_MHz": 0.201, "highest_NQR_line_MHz": 0.152}, "H12": {"Vzz_1e21_V_per_m2": 3.42, "asymmetry": 0.19, "isotope": "2H", "quadrupole_coupling_size_MHz": 0.236, "highest_NQR_line_MHz": 0.188}, "H13": {"Vzz_1e21_V_per_m2": 2.76, "asymmetry": 0.04, "isotope": "2H", "quadrupole_coupling_size_MHz": 0.191, "highest_NQR_line_MHz": 0.145}, "H14": {"Vzz_1e21_V_per_m2": 2.82, "asymmetry": 0.06, "isotope": "2H", "quadrupole_coupling_size_MHz": 0.195, "highest_NQR_line_MHz": 0.149}, "O1": {"Vzz_1e21_V_per_m2": -13.8, "asymmetry": 0.76, "isotope": "17O", "quadrupole_coupling_size_MHz": 8.57, "highest_NQR_line_MHz": 2.36}, "O2": {"Vzz_1e21_V_per_m2": 13.6, "asymmetry": 0.53, "isotope": "17O", "quadrupole_coupling_size_MHz": 8.43, "highest_NQR_line_MHz": 2.41}, "O3": {"Vzz_1e21_V_per_m2": -13.1, "asymmetry": 0.28, "isotope": "17O", "quadrupole_coupling_size_MHz": 8.14, "highest_NQR_line_MHz": 2.41}, "O4": {"Vzz_1e21_V_per_m2": 12.5, "asymmetry": 0.09, "isotope": "17O", "quadrupole_coupling_size_MHz": 7.71, "highest_NQR_line_MHz": 2.31}, "O5": {"Vzz_1e21_V_per_m2": 12.9, "asymmetry": 0.27, "isotope": "17O", "quadrupole_coupling_size_MHz": 8.01, "highest_NQR_line_MHz": 2.37}, "O6": {"Vzz_1e21_V_per_m2": 12.1, "asymmetry": 0.11, "isotope": "17O", "quadrupole_coupling_size_MHz": 7.5, "highest_NQR_line_MHz": 2.24}, "O7": {"Vzz_1e21_V_per_m2": 12.2, "asymmetry": 0.04, "isotope": "17O", "quadrupole_coupling_size_MHz": 7.55, "highest_NQR_line_MHz": 2.26}, "N1": {"Vzz_1e21_V_per_m2": 1.8, "asymmetry": 0.89, "Vzz_axis": "at 83° to the line to its nearest atom, an H", "isotope": "14N", "quadrupole_coupling_size_MHz": 0.891, "highest_NQR_line_MHz": 0.866}, "N2": {"Vzz_1e21_V_per_m2": -8.58, "asymmetry": 0.32, "Vzz_axis": "at 81° to the line to its nearest atom, an H", "isotope": "14N", "quadrupole_coupling_size_MHz": 4.24, "highest_NQR_line_MHz": 3.52}, "S": {"Vzz_1e21_V_per_m2": 2.05, "asymmetry": 0.84, "isotope": "33S", "quadrupole_coupling_size_MHz": 3.45, "highest_NQR_line_MHz": 1.91}}}, "ground_state": {"method": "r²SCAN+rVV10", "program": "dft", "energy_above_hull_meV_per_atom": 175, "magnetic_order": "none"}, "notes_on_the_results": {"notes": ["By Löwdin's projections, N1's p orbital along the axis of Vzz holds 1.19 electrons, and the two across it 1.35 each on average; N2's p orbital along the axis of Vzz holds 1.71 electrons, and the two across it 1.28 each on average. These counts move charge from anions to cations, so they compare only between sites with like neighbours, and to about 0.03 electron. In our tests such counts followed large changes of a gradient, but not always those of about 10%.", "Where the asymmetry is near 1, Vzz's sign and axis say little.", "The remaining notes are on the crystal's structure and ground state.", "Its volume ends 6% smaller than in the measured structure from which it began. The calculation leaves out thermal and zero-point expansion."]}, "run_times": {"this_property": ["r²SCAN+rVV10 single point with electric field gradients (72 atoms, 72 k-points): 32 s on 16 vCPUs (AMD EPYC).", "r²SCAN+rVV10 single point (72 atoms, 72 k-points): 74 s on 16 vCPUs (Intel Xeon).", "Together these used 28 vCPU-minutes."]}}